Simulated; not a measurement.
{"fragment": "cyclo[CH2CH2CH2CH2CH]", "formula": "C5H9", "face": "ZrSi₂(021)", "about": "Part of a network of reactions for the thermal atomic layer deposition of ZrSi2 on itself. The slab was cut from the crystal at rev-vdW-DF2's lattice (a = 3.698, b = 14.789, c = 3.674 Å), and is 8.9 Å thick, with its lowest 56% of atoms held and Si outermost. In rev-vdW-DF2 it had the lowest surface energy, by only 2.8%, of 36 endings of 9 low-index faces that aren't polar, each in its smallest cell, at chemical potentials midway between those of the film's equilibria with its two neighbouring solids. In rev-vdW-DF2's tests of this slab with Cl, CO and an adatom, a finer k-mesh than the energies' moved an energy of adsorption by up to 0.02 eV (1.3%), a wider cell (where the site was the same) by 0.03 eV (2.3%), and more held layers by 0.10 eV (7.1%), where the percentages are of those energies' mean size. By rev-vdW-DF2's static energies this ending would take up more Si even at the film's Si-poor limit, so a lone fragment here binds to a face that would probably be partly covered.", "method": "Plane-wave PAW DFT. rev-vdW-DF2 made the structures and vibrations, from starts that learned potentials proposed, and r²SCAN+rVV10, optB88-vdW and RPBE are single points on those structures. optB88-vdW is close kin to rev-vdW-DF2, so their agreement shows little, and RPBE has no dispersion, so it binds large fragments too weakly. A star marks what is adsorbed. Each fragment is alone in its cell on a clean face, where a film that grows is crowded and rough. Energies are electronic, with no zero-point energy unless they say so. The slab is Zr18Si36, with its lowest 30 atoms held, in a cell of 0.92 nm² by 27.5 Å, with a dipole correction. Its k-mesh is 2×2 shifted for structures and 3×3 for energies, which are extrapolated from a Gaussian smearing of 0.2 eV. Each energy had a search for lower electronic states. rev-vdW-DF2's also tested for a magnet, and the other methods have spin only where it found one. Free molecules and solids were relaxed in rev-vdW-DF2 too, in cells and meshes of their own, and each method has one cutoff for them and the slab. Atoms count as bonded within 1.22 times the sum of their covalent radii plus 0.1 Å, and hollows of different stacking aren't told apart. Wavenumbers are with the slab held still, so by the reduced mass the stretch of a bond to one of its atoms is too low, by up to about half where that atom is much the lighter.", "search": "The learned potential PET-MAD relaxed 112 starts, which were made by docking it at random sites. It then tried 96 changes to the lowest. Another learned potential relaxed 144 more starts. DFT relaxed 5 of the proposed structures.", "known_errors": ["Against 9 binding energies of H, O and small molecules on Ru, Rh and Ir, derived from measurements, the mean absolute error was 0.33 eV (29% of the mean size) in rev-vdW-DF2, 0.49 (43%) in r²SCAN+rVV10, 0.33 (29%) in optB88-vdW and 0.29 (25%) in RPBE. In rev-vdW-DF2, all of them were too strong. RPBE's error is mostly that of NH₃ and two alkanes, which it binds too weakly or not at all. In rev-vdW-DF2, 7 differences between them of over 0.2 eV (0.61 on average) were 25% off, and 100% had the right sign. So rev-vdW-DF2 missed our pass mark (0.2 eV and 25%, with differences under 50% off and 85% right in sign). Trends between faces are barely tested. No measured case had a halogen, a precursor or a large ligand, or was on Mo or a compound.", "A random 75 early fragments were searched again, about three times as hard and from another seed. In rev-vdW-DF2 that found a state over 0.1 eV lower (3% of a mean formation energy) in 6 of them, by at most 0.8 eV. The larger ones among them had had about 50 to 65 starts on PET-MAD, where later ones have 112."], "formation_energy_eV": {"reaction": "5 CH4(g) → cyclo[CH2CH2CH2CH2CH]* + 5.5 H2(g)", "rev-vdW-DF2": 2.87, "r²SCAN+rVV10": 3.27, "optB88-vdW": 2.85, "RPBE": 4.41, "range": "1.56 eV, 47% of their mean size (0.42 eV without RPBE)", "signs": "agree"}, "in_rev-vdW-DF2": {"bonded": "C to 1 Si and 1 Zr; H to 1 Zr", "bonds_to_the_slab_Å": {"C1–Si(s)": [1.94], "C1–Zr(s)": [2.87], "H2–Zr(s)": [2.23]}, "own_bonds_Å": {"C1–C3": 1.54, "C3–C6": 1.54, "C6–C9": 1.55, "C1–C12": 1.54, "C9–C12": 1.54}, "bader_charge_e": -0.67, "bader_charges_e": {"C1": -0.65, "C3": 0.03, "C6": 0.03, "C9": 0.04, "C12": 0.03}, "work_function_eV": {"clean": 4.95, "with_it": 4.36}, "d_band_centre_of_the_bonded_atoms_when_clean_eV": 1.3, "largest_move_of_a_slab_atom_Å": 0.13, "wavenumbers_cm-1": "40 42 69 75 168 202 208 408 603 670 779 794 874 891 910 926 932 1026 1029 1120 1128 1175 1181 1217 1258 1264 1286 1289 1343 1418 1429 1437 1457 2526 2917 2922 2945 2956 2980 2981 2990 3007", "structure_Å": "C1 0.00 0.00 1.16; H2 -0.93 0.64 1.04; C3 0.90 0.84 2.10; H4 1.09 1.85 1.72; H5 1.87 0.33 2.20; C6 0.14 0.83 3.45; H7 0.84 0.83 4.30; H8 -0.47 1.74 3.54; C9 -0.77 -0.43 3.43; H10 -0.60 -1.09 4.29; H11 -1.83 -0.14 3.45; C12 -0.46 -1.14 2.09; H13 0.37 -1.86 2.21; H14 -1.32 -1.70 1.70; Zr(s) -1.45 0.97 -1.11; Si(s) 0.83 -0.56 -0.50"}, "run_times": ["a search for a fragment's poses with the learned potential PET-MAD (68 atoms): 509 s on 16 vCPUs (AMD EPYC).", "relaxations with a learned potential, and not DFT (68 atoms): 30 s on one shared H100.", "rev-vdW-DF2 relaxation of a slab, 6 runs (54 to 68 atoms): 18 to 1,230 s each on 16 vCPUs (AMD EPYC, Intel Xeon).", "rev-vdW-DF2 single point on a slab, with a search for lower electronic states, 3 runs (54 to 68 atoms): 10 to 330 s each on 16 vCPUs (AMD EPYC, Intel Xeon).", "r²SCAN+rVV10 single point on a slab, with a search for lower electronic states, 2 runs (54 to 68 atoms): 122 to 227 s each on 16 vCPUs (Intel Xeon).", "optB88-vdW single point on a slab, with a search for lower electronic states, 2 runs (54 to 68 atoms): 21 to 75 s each on 16 vCPUs (AMD EPYC, Intel Xeon).", "RPBE single point on a slab, with a search for lower electronic states, 2 runs (54 to 68 atoms): 16 to 42 s each on 16 vCPUs (AMD EPYC, Intel Xeon).", "rev-vdW-DF2 force constants of an adsorbate by finite differences in the DFT code, 3 runs (68 atoms): 246 to 255 s each on 16 vCPUs (AMD EPYC, Intel Xeon)."]}